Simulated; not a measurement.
{"formula": "CuAl3P2Se2", "space_group": "P-4m2", "property": "Seebeck coefficient against doping and temperature", "of": {"carriers": "electrons"}, "method": {"name": "Boltzmann equation at a constant relaxation time, on r²SCAN's bands with spin–orbit coupling", "program": "The DFT code and BoltzTraP2 26.3.1", "known_error": "In our only tests with gaps over 1 eV in r²SCAN, on three oxides and TiCoSb, whose gaps reach 2.2 eV, it fell short of all 14 measured coefficients, typically by a third. Our checks add no k-points between the lines that a note describes, so a value can occasionally be off by several times what they show, above all where many bands cross near an edge, as in a supercell."}, "notes": ["Each mass is that of one parabolic band with as many electrons and the same conductivity or Seebeck coefficient. Those are of the electrons alone, and count the undoped crystal's own among them.", "While one sign of carrier conducts, the coefficient depends on how the relaxation time changes with energy, and not on its length. The second set of values has scattering in proportion to the density of states, which in doped crystals missed measurements by more, nearly always falling short, and sometimes had the wrong sign.", "The highest power factor is sought among the dopings of 10¹⁷ to 10²¹ per cm³ that give the coefficient the carriers' own sign, and leave the Fermi level within 0.5 eV of the gap.", "Doping only moves the Fermi level in the static crystal's bands, which is crude at 10²¹ per cm³. Phonon drag and polarons are left out, and whether the crystal can be so doped or so heated isn't calculated.", "The remaining notes are on the crystal's structure and ground state.", "r²SCAN puts Cu's and Ag's filled d levels too high, so such a compound's gap is typically 0.6 to 1.1 eV too narrow, and can close."], "caution": "Some of these results are doubtful; see the notes after them.", "values": {"net_doping_per_cm3": [1e+18, 1e+19, 1e+20, 1e+21], "seebeck_coefficient_microvolt_per_K": {"300 K": [-475, -280, -112, -30], "600 K": [-569, -372, -186, -58], "900 K": [-611, -428, -237, -86]}, "seebeck_coefficient_with_scattering_by_density_of_states_microvolt_per_K": {"300 K": [-438, -242, -70, -10], "600 K": [-517, -320, -136, -22], "900 K": [-564, -370, -180, -39]}, "seebeck_coefficient_by_axis_microvolt_per_K": {"a": {"300 K": [-471, -274, -104, -30], "600 K": [-560, -363, -178, -60], "900 K": [-602, -420, -231, -91]}, "c": {"300 K": [-674, -473, -212, -28], "600 K": [-674, -473, -255, -49], "900 K": [-675, -483, -276, -63]}}, "conductivity_over_relaxation_time_1e18_per_ohm_m_s": {"300 K": [0.061, 0.61, 5.8, 48], "600 K": [0.058, 0.58, 5.6, 47], "900 K": [0.057, 0.55, 5.3, 45]}, "conductivity_over_relaxation_time_by_axis_1e18_per_ohm_m_s": {"a": {"300 K": [0.09, 0.89, 8.1, 58], "600 K": [0.08, 0.79, 7.5, 58], "900 K": [0.075, 0.72, 7.0, 57]}, "c": {"300 K": [0.0043, 0.048, 1.3, 27], "600 K": [0.014, 0.14, 1.8, 25], "900 K": [0.019, 0.19, 2.1, 22]}}, "undoped_seebeck_coefficient_microvolt_per_K": {"600 K": -571, "900 K": -410}, "undoped_seebeck_coefficient_with_scattering_by_density_of_states_microvolt_per_K": {"600 K": -978, "900 K": -662}, "undoped_seebeck_coefficient_by_axis_microvolt_per_K": {"a": {"600 K": -555, "900 K": -381}, "c": {"600 K": -772, "900 K": -674}}, "undoped_conductivity_over_relaxation_time_1e18_per_ohm_m_s": {"600 K": 0.00014, "900 K": 0.012}, "undoped_conductivity_over_relaxation_time_by_axis_1e18_per_ohm_m_s": {"a": {"600 K": 0.0002, "900 K": 0.016}, "c": {"600 K": 3.2e-05, "900 K": 0.0035}}, "undoped_carriers_of_each_sign_per_cm3": {"600 K": 1900000000000000.0, "900 K": 1.7e+17}, "fermi_level_above_the_conduction_band_bottom_eV": {"300 K": [-0.08, -0.02, 0.08, 0.35], "600 K": [-0.22, -0.09, 0.05, 0.34], "900 K": [-0.37, -0.19, 0.0, 0.33]}, "conductivity_mass_in_electron_masses": {"300 K": [0.46, 0.46, 0.48, 0.59], "600 K": [0.49, 0.49, 0.5, 0.6], "900 K": [0.52, 0.52, 0.53, 0.62]}, "seebeck_mass_in_electron_masses": {"300 K": [0.87, 0.86, 0.89, 0.99], "600 K": [0.9, 0.9, 0.92, 0.99], "900 K": [0.93, 0.93, 0.94, 1.0]}, "highest_power_factor_over_relaxation_time_1e10_W_per_m_K2_s": {"300 K": 7.4, "600 K": 21, "900 K": 38}, "doping_at_that_power_factor_per_cm3": {"300 K": 9e+19, "600 K": 2e+20, "900 K": 4e+20}, "seebeck_coefficient_at_that_power_factor_microvolt_per_K": {"300 K": -116, "600 K": -132, "900 K": -139}, "gap_of_these_bands_eV": 1.18}, "structure": {"cell": {"a": 3.891, "c": 11.126}, "sites": [["Cu", "1a", 0, 0, 0], ["Al", "1d", 0, 0, 0.5], ["Al", "2f", 0.5, 0.5, 0.2558], ["P", "2g", 0, 0.5, 0.3773], ["Se", "2g", 0, 0.5, 0.8731]], "relaxed_in": "r²SCAN", "starting_structure": "a calculated one, made by putting other elements into a structure from the Materials Project or the Crystallography Open Database and relaxing it with the learned potential PET-OMat"}, "ground_state": {"method": "r²SCAN", "program": "dft", "energy_above_hull_meV_per_atom": 6, "magnetic_order": "none"}, "notes_on_the_results": {"notes": ["The undoped crystal's own electrons and holes change the coefficient by 10 μV/K or more up to 10¹⁸ per cm³ at 900 K, and the second set's often at heavier doping and lower temperature too. Those values hang on the gap, and on giving electrons and holes the same relaxation time. r²SCAN usually makes a gap too narrow. HSE06 gives these bands a gap of 1.87 eV.", "The bands have a gap of 1.18 eV, against a gap of 1.20 eV without spin–orbit coupling.", "Within 0.3 eV of their bottom, the conduction bands have minima at Z (one valley) and at M (one valley, shared by 2 bands, 0.07 eV higher). Valleys with a barrier of under 15 meV between them count as one. Where two bands cross, the interpolation can make the crossing look like a valley.", "The sums count the calculated bands' states within 1.2 eV of the band edges, with BoltzTraP2's limit on the Fermi function's argument (fd._FD_XMAX) set to 60. For the second set, our script finds the mean squared velocity at each energy in bins of 0.005 meV, on up to eight randomly shifted k-meshes.", "BoltzTraP2 interpolated the bands from 1,081 k-points that symmetry leaves distinct, and misses further points near the edges by about 1 meV. The crystal's lattice planes lie up to 11.1 Å apart, so each k-point near a band edge was put on a line of 16 across the zone, at right angles to those planes. As a check, the sums were repeated with lines of half as many, and with a Fourier series that is smoother from one line to the next, each time with other random shifts. That changes the given tables of Seebeck coefficients and conductivities by 1% or less, with a coefficient's size taken as at least 86 μV/K and at most 500.", "The undoped values hang on the gap, and the coefficient above all on the assumption that electrons and holes have the same relaxation time. At 600 K they hold only for a perfect crystal, since a real one's defects can outnumber so few carriers. At 300 K so few carriers cross the gap that they aren't given.", "The values without an axis are for grains of all orientations side by side. It can conduct under 5% as well along c as it does at best, so the coefficient there is of little use, and a few carriers of the other sign can set it."]}, "run_times": {"this_property": ["r²SCAN+SOC single point with band energies, 3 runs (8 atoms, 50 k-points): from 18 s (bands at 40 k-points) to 42 s (bands at 215 k-points) on 16 vCPUs (AMD EPYC), summing to 91 s.", "r²SCAN+SOC single point with band energies, 3 runs (8 atoms, 50 k-points): from 1.9 min (bands at 246 k-points) to 2.8 min (bands at 245 k-points) on 4 vCPUs (Intel Xeon), summing to 7.1 min.", "BoltzTraP2, band interpolation and Boltzmann transport, 3 runs (8 atoms, 12 bands): from 16 s (567 irreducible k-points) to 27 s (1,081 irreducible k-points) on 4 vCPUs (AMD EPYC), summing to 63 s.", "BoltzTraP2, band interpolation and search for valleys (8 atoms, 12 bands, 350 irreducible k-points): 4 s on 4 vCPUs (Intel Xeon).", "Together these used 57 vCPU-minutes."]}}